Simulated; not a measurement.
{"formula": "Hf2TiNiPd3As4", "space_group": "Pm", "property": "orbital make-up of the electronic states", "method": {"name": "r²SCAN, with Löwdin's projections of the states", "program": "our DFT code", "known_error": "In our tests on 61 crystals, our DFT code and VASP agreed within 0.05 eV on a centre and 1 point on a share nine times in ten, but another choice of orbitals often changes a share by 10 to 60% of itself, and typically moves a centre by 0.1 eV, or by 0.3 for an early metal's d and 0.7 for a metal's p."}, "notes": ["Our DFT code projects the states on free atoms' orbitals, made orthogonal by Löwdin's method, and our own script averages over energy, so counts and shares are approximate.", "A shell's centre is the mean energy of the middle 80% of its filled states, over all its element's atoms, and its marks are the means around their 10% and 90% points. Its count includes its share of the bonds, so a formally empty shell has one too.", "Energies are from the Fermi level, and states are counted down to −12 eV, or −17 for Hf 5d, Ti 3d, As 4s and As 4p. A shell may have gaps between its marks, so its centre is a mean and needn't be a level. Weight in a distant band can pull a mark far out, and the centre too.", "Densities of states are of both spins, and are converged to about 5%, except beside narrow peaks and in dips. Those at the Fermi level are averaged over about 0.1 eV, so beside a steep edge they take in its tail.", "The rest of the states lies in shells that aren't named, such as most elements' outer s, or in no orbital, as between the atoms. Most metals' empty p shells aren't projected on, so their neighbours' counts and shares take in part of that weight.", "These states are calculated without spin–orbit coupling, which would split Hf 5d."], "structure": {"cell": {"a": 6.451, "b": 3.832, "c": 7.56, "beta": 90.22}, "sites": [["Hf", "1a", 0, 0, 0], ["Hf", "1b", 0.0845, 0.5, 0.3827], ["Ti", "1a", 0.5032, 0, 0.8773], ["Ni", "1b", 0.1699, 0.5, 0.7498], ["Pd", "1a", 0.3898, 0, 0.2666], ["Pd", "1a", 0.9125, 0, 0.6326], ["Pd", "1b", 0.6875, 0.5, 0.1309], ["As", "1a", 0.3125, 0, 0.5903], ["As", "1a", 0.7917, 0, 0.3209], ["As", "1b", 0.2908, 0.5, 0.0484], ["As", "1b", 0.7688, 0.5, 0.8064]], "relaxed_in": "r²SCAN", "starting_structure": "a calculated one from the Open Quantum Materials Database"}, "values": {"filled_shells": {"Hf 5d": {"electrons_per_atom": 3.0, "centre_eV": -3.27, "lower_mark_eV": null, "upper_mark_eV": -0.8}, "Ti 3d": {"electrons_per_atom": 2.9, "centre_eV": -2.26, "lower_mark_eV": -6.2, "upper_mark_eV": -0.6}, "Ni 3d": {"electrons_per_atom": 8.9, "centre_eV": -2.1, "lower_mark_eV": -3.9, "upper_mark_eV": -0.9}, "Pd 4d": {"electrons_per_atom": 9.2, "centre_eV": -3.84, "lower_mark_eV": -5.7, "upper_mark_eV": -1.8}, "As 4s": {"electrons_per_atom": 1.6, "centre_eV": -12.13, "lower_mark_eV": -13.1, "upper_mark_eV": -7.3}, "As 4p": {"electrons_per_atom": 3.8, "centre_eV": -4.26, "lower_mark_eV": -6.5, "upper_mark_eV": -1.2}}, "states_at_the_fermi_level_per_eV_per_atom": 0.091, "mean_states_per_eV_per_atom_in_ranges_from_the_fermi_level": {"−1.5 to 0 eV": 0.56, "−0.3 to 0 eV": 0.14, "0 to 0.3 eV": 0.23, "0 to 1.5 eV": 0.57}, "shares_at_the_fermi_level_percent": {"Ti 3d": 25, "As 4p": 23, "Hf 5d": 19, "Pd 4d": 15, "Ni 3d": 13, "As 4s": 1, "the rest": 4}, "states_at_the_fermi_level_per_eV_per_atom_of_its_element": {"Hf 5d": 0.096, "Ti 3d": 0.25, "Ni 3d": 0.13, "Pd 4d": 0.05, "As 4s": 0.003, "As 4p": 0.057}}, "ground_state": {"method": "r²SCAN", "program": "our DFT code", "energy_above_hull_meV_per_atom": 13, "magnetic_order": "none"}, "notes_on_the_results": {"notes": ["Part of Hf 5d lies far down, among the s bands, which pull its lower mark down to −8.5 eV, so that isn't given as a value.", "Within 1.5 eV of the Fermi level the density of states, per eV and atom and averaged over about 0.1 eV, is highest (0.89) at +1.20 eV. Within 1.5 eV of the Fermi level it is lowest (0.091) at the Fermi level."]}, "run_times": {"this_property": ["Our DFT code, r²SCAN single point with density of states (11 atoms, 270 k-points, 1,530-point k-mesh for the density of states): 1.8 min on 16 vCPUs (AMD EPYC)."]}}